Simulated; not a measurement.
{"formula": "CePdAl", "space_group": "P-62m", "property": "magnetic ground state among collinear orders", "method": {"name": "r²SCAN", "program": "dft", "known_error": "On compounds of Ce, Yb and the actinides in our tests, it told rightly whether a magnet has a net moment or is an antiferromagnet in 29 of 41, and gave moments to 30 of 43 that have no magnetic order."}, "notes": ["The moments are spins alone, and a site's is that within a sphere whose radius is about 0.4 of its atom's shortest bond.", "The polarisation is averaged over about 0.1 eV.", "r²SCAN leaves the 4f electron of trivalent Ce at the Fermi level, which can make an insulator a metal. A partly filled 4f shell has several states in r²SCAN, and a calculation can end in one that is up to 0.1 eV per atom above the lowest.", "r²SCAN can give a metal moments that are too large, or that the real one lacks, and can choose the wrong order.", "The moment on Ce is the spin alone, without the orbital moment, which opposes the spin and is usually larger."], "caution": "Some of these results are doubtful; see the notes after them.", "values": {"magnetic_order": "ferromagnetic", "kind_of_order_is_decided_in_this_method": false, "net_moment_μB_per_formula_unit": 1.06, "magnetisation_T": 0.2, "site_moments_μB": {"Ce": 0.91}, "spin_polarisation_at_fermi_level_percent": 47, "list_of_orders": [{"order": "spins opposed in 1/3 of the Ce–Ce pairs at 3.72 Å, 2/3 at 5.27 Å and 2/3 at 7.19 Å", "energy_meV_per_magnetic_atom": -1.0}, {"order": "parallel spins", "energy_meV_per_magnetic_atom": 0}, {"order": "spins opposed in 2/3 of the Ce–Ce pairs at 3.72 Å, none at 5.27 Å and 2/3 at 7.19 Å", "energy_meV_per_magnetic_atom": 11.6}, {"order": "spins opposed in 2/3 of the Ce–Ce pairs at 3.72 Å, 2/3 at 5.27 Å and 1/6 at 7.19 Å", "energy_meV_per_magnetic_atom": 15.8}]}, "measured": ["The measured magnetic order is antiferromagnetic, incommensurate, with k = (1/2, 0, 0.35), at low temperature (quoted by Prokeš et al., Journal of Magnetism and Magnetic Materials, 2007).", "The measured ordered moment of its Ce atoms is about 1.7 μB, on the two thirds of the atoms that order, at a low temperature, by neutron diffraction (quoted by Huesges et al., arXiv:1709.02566, 2017). In Ce the orbital moment opposes the spin and is often the larger, so the measured moment can't be compared with a calculated spin, and any nearness of the two is chance.", "A real order can be non-collinear, or repeat over a longer distance than any of the few arrangements that are calculated.", "An ordered moment that is measured by neutrons includes the orbital part, and in an antiferromagnet is lowered by zero-point fluctuations of the spins, while a calculated one is the spin within a sphere.", "Measured: ordered moment 1.6 μB (for Ce, neutron diffraction)."], "structure": {"cell": {"a": 7.194, "c": 4.233}, "sites": [["Ce", "3f", 0.4229, 0, 0], ["Pd", "1a", 0, 0, 0], ["Pd", "2d", "1/3", "2/3", 0.5], ["Al", "3g", 0.7737, 0, 0.5]], "relaxed_in": "r²SCAN", "starting_structure": "a measured one from the Crystallography Open Database"}, "ground_state": {"method": "r²SCAN", "program": "dft", "energy_above_hull_meV_per_atom": 0}, "notes_on_the_results": {"notes": ["By their coarse meshes of k-points, the list's energies can be several meV off.", "One structure of this formula that might lie lower, CePdAl (from the Materials Project, space group Pmmn, with 42 atoms in its primitive cell), went uncalculated, so the energy above the hull may be too low.", "The magnetic order is undecided, since the lowest states are too close to rank with confidence. One of them has opposed spins and no net moment, and the values are for another.", "No state is clearly lower than this one, of those found from 11 collinear starts. The list's distances and energies, per Ce, are from rougher runs with fewer k-points, on the structure relaxed from parallel spins. With the full k-points, and relaxed only where that promised a gain, the best other state lies 0.1 meV per Ce lower. That is so slight that parallel spins are shown by convention. The list leaves out further states, from +20 up."]}}